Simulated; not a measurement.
{"formula": "Rh2Zn11", "space_group": "I-43m", "property": "phonon-limited electrical resistivity", "method": {"name": "Harmonic phonons and their coupling to the electrons by linear response in r²SCAN, without spin–orbit coupling, and then the Boltzmann equation, whose result our own script scales to the converged plasma energy", "program": "dft", "known_error": "In our tests it gave 0.35 to 1.6 times the measured resistivities of 37 compounds, and typically 0.85 times."}, "notes": ["The mesh of phonons stands for a supercell 16 Å wide. The electrons' smearing of 0.4 eV, with which the phonons were calculated, can hide a weak charge-density wave. For the sums over the Fermi surface, the phonons and their coupling were interpolated onto a much denser mesh.", "The wire is a square one along an edge of the cubic cell, whose walls scatter every electron diffusely. Wires in other directions may differ: in our two tests on cubic metals, they gave up to 7% more in NiAl, and about twice as much in ReO₃.", "In our tests on 20 superconductors, λ in r²SCAN was typically 1.5 times the value inferred from experiment."], "caution": "Some of these results are doubtful; see the notes after them.", "structure": {"cell": {"a": 8.987}, "sites": [["Rh", "8c", 0.1725, 0.1725, 0.1725], ["Zn", "8c", 0.3934, 0.3934, 0.3934], ["Zn", "12e", 0.3557, 0, 0], ["Zn", "24g", 0.1906, 0.1906, 0.4583]], "relaxed_in": "r²SCAN", "starting_structure": "a calculated one from the Materials Project"}, "values": {"resistivity_300K_microohm_cm": 24, "resistivity_rise_300K_percent_per_K": 0.35, "resistivity_77K_microohm_cm": 4.4, "resistivity_of_8nm_wire_along_best_of_three_axes_300K_microohm_cm": 48, "current_weighted_mean_free_path_300K_nm": 6.8, "drude_lifetime_300K_fs": 9.6, "electronic_thermal_conductivity_by_wiedemann_franz_300K_W_per_m_K": 31, "plasma_energy_eV": 4.6, "root_mean_square_fermi_speed_1e6_m_per_s": 0.65, "states_of_both_spins_at_fermi_level_per_eV_per_atom": 0.27, "electron_phonon_coupling_lambda": 0.41, "transport_electron_phonon_coupling": 0.42, "phonon_energy_below_which_half_of_the_transport_coupling_lies_meV": 13, "phonon_energy_below_which_half_of_the_resistivity_at_77K_lies_meV": 11}, "ground_state": {"method": "r²SCAN", "program": "dft", "energy_above_hull_meV_per_atom": 0, "magnetic_order": "none"}, "notes_on_the_results": {"notes": ["In μΩ cm, the resistivity is 1207 times the transport coupling, λ_tr, over the square of the plasma energy in eV, times 0.97 for how fully 300 K excites the phonons, and times 1.03 for the rest: the current favours the states that scatter least, and the bands change within kT of the Fermi level. The rise with temperature and the value at 77 K are by Ziman's formula, which at 77 K lay 10 to 80% above the full Boltzmann equation in our tests.", "The mean free path isn't scaled to the converged plasma energy, and its convergence with the mesh for the Fermi surface wasn't checked. With an eighth of the points on the mesh for the Fermi surface, the resistivity comes out 1% higher, and the wire's differs by 1%. The full mesh's density of states is within 3% of the converged one. The phonons' own mesh wasn't refined."]}, "run_times": {"this_property": ["r²SCAN single point (26 atoms, 3×3×3 k-mesh): 13 s on 4 vCPUs (AMD EPYC).", "r²SCAN single point (26 atoms, 7×7×7 k-mesh): 13 s on 16 vCPUs (AMD EPYC).", "r²SCAN relaxation (26 atoms, 5×5×5 k-mesh, 2 steps): 11 s on 16 vCPUs (AMD EPYC).", "r²SCAN DFPT electron–phonon coupling with its ground state, Boltzmann resistivity and Eliashberg equations (26 atoms, 4×4×4 k-mesh, 2×2×2 q-mesh, 12×12×12 fine k- and q-mesh): 60 min on 60 vCPUs (Intel Xeon).", "Together these used 60 vCPU-hours."]}}